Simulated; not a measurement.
{"formula": "Ba2BiSbO6", "space_group": "Fm-3m", "property": "relaxed structure and formation energy", "method": {"name": "r²SCAN", "program": "dft", "known_error": "On oxides and halides in our tests, it missed measured formation enthalpies by 0.07 eV per atom and volumes by 1% on average. Its competing phases and elements may have used one too. Put on one zero, their energies agreed within 0.13 meV per atom in nine of ten, but about one magnetic run in fifty ended in another state."}, "notes": ["The values with spin–orbit coupling rest on a further run, with no atom moved. All the others leave it out. In our tests on four compounds of Pb, formation energies lay 0.12 eV per atom below measured enthalpies on average without the coupling, and 0.03 below with it.", "The hull is built from a list of measured and predicted phases of these elements, in the same method. Most of those were relaxed by a learned potential and then loosely by DFT, which in a few left the potential's cell as it was.", "Without spin–orbit coupling, which lowers free atoms of Tl, Pb, Bi and Po, the cohesive energy is too high.", "The formation energy is relative to bcc Ba, rhombohedral Bi, rhombohedral Sb and O₂ molecules.", "A real form can lie above another if it is made at high pressure or temperature. DFT can also misrank two forms, as r²SCAN puts rutile above anatase, and hcp Co above bcc.", "With spin–orbit coupling a gap in r²SCAN is usually too narrow, so it needn't be nearer the real one than the gap without."], "caution": "Some of these results are doubtful; see the notes after them.", "structure": {"cell": {"a": 8.578}, "sites": [["Ba", "8c", 0.25, 0.25, 0.25], ["Bi", "4a", 0, 0, 0], ["Sb", "4b", 0.5, 0.5, 0.5], ["O", "24e", 0.2678, 0, 0]], "relaxed_in": "r²SCAN", "before_relaxation": {"source": "a calculated one from the Materials Project", "space_group": "Fm-3m", "cell": {"a": 8.673}, "sites": [["Ba", "8c", 0.25, 0.25, 0.25], ["Bi", "4a", 0, 0, 0], ["Sb", "4b", 0.5, 0.5, 0.5], ["O", "24e", 0.2671, 0, 0]]}}, "values": {"formation_energy_eV_per_atom": -2.229, "energy_above_hull_meV_per_atom": 7, "cohesive_energy_eV_per_atom": 4.82, "band_gap_eV": 2.21, "gap_is_direct": false, "least_direct_gap_eV": 3.38, "density_g_per_cm3": 7.38, "volume_Å3_per_atom": 15.78, "magnetic_order": "none", "formation_energy_with_spin_orbit_eV_per_atom": -2.172, "band_gap_with_spin_orbit_eV": 1.94, "least_direct_gap_with_spin_orbit_eV": 3.12, "dimensions_of_bonding": 3, "is_polar": false, "nearest_neighbours_Å": {"Sb–O": 1.99, "Bi–O": 2.3, "Ba–O": 3.04}, "neighbours": {"Ba": "12 O at 3.04 Å [BaO₁₂ cuboctahedron]", "Bi": "6 O at 2.30 Å [BiO₆ octahedron]", "Sb": "6 O at 1.99 Å [SbO₆ octahedron]", "O": "1 Sb at 1.99 Å, 1 Bi at 2.30 Å (Sb–O–Bi 180°) and 4 Ba at 3.04 Å"}, "shortest_distances_of_other_pairs_Å": {"Ba–Bi": 3.71, "Ba–Sb": 3.71}, "lowest_mixture_of_other_formulas": [{"formula": "Ba4Sb2O9", "space_group": "P6_3/m", "share_of_atoms": 0.5, "formation_energy_eV_per_atom": -2.485, "structure_is_by_analogy": true}, {"formula": "BaBi2O4", "space_group": "C2/m", "share_of_atoms": 0.35, "formation_energy_eV_per_atom": -1.831, "structure_is_by_analogy": true}, {"formula": "BaSb2O6", "space_group": "P-31m", "share_of_atoms": 0.15, "formation_energy_eV_per_atom": -2.075, "structure_is_from": "the Materials Project"}], "energy_above_that_mixture_meV_per_atom": -34}, "measured": ["Measured at an unlisted temperature, in space group R-3: a = 6.057 Å and c = 14.781 Å (Kennedy et al., Acta Crystallographica B, 2006; COD 2100574). The relaxed volume is 0.8% larger. The relaxed crystal is more symmetric than the measured one: its cell's shape differs by strains of up to 0.2%, and its atoms are displaced by up to 0.19 Å.", "Measured: volume 15.79 Å³/atom (diffraction)."], "notes_on_the_results": {"notes": ["A learned potential took the relaxation's first steps, and DFT finished it. Its relaxation looked for no distortion of lower symmetry, except any that an order of spins or orbitals brings. A separate calculation of its harmonic phonons, in the same method, gave an imaginary mode. That may mean that the crystal would distort at 0 K. These values are for the structure as given.", "Through its 12 O, Ba shares faces with 6 Ba, 4 Bi and 4 Sb, and corners with 12 Ba. Through its 6 O, Bi shares faces with 8 Ba, and corners with 6 Sb. Through its 6 O, Sb shares faces with 8 Ba, and corners with 6 Bi.", "The crystal lies 7 meV per atom above another structure of this formula, a measured one (COD 2100574) in space group R-3. That structure has a formation energy of −2.236 eV per atom and 15.7 Å³ per atom, and is listed with 10 atoms in its primitive cell. On its own mesh of k-points, that structure's gap is 2.4 eV in r²SCAN.", "The relaxed crystal is itself among the listed phases, one from the Materials Project, and the Materials Project or the COD lists a sample in its space group.", "No moments survive from a start with parallel spins.", "The band gap is indirect, from X to L. The least direct gap lies at a point near k = (0.62, 0.44, 0.44). Here k is in the reciprocal axes of the conventional cell.", "Without spin–orbit coupling, a wide gap in r²SCAN of an oxide of Bi is typically within about 10% of the measured edge of absorption."]}, "run_times": {"relaxation_and_ground_state": ["The learned potential PET-MAD, first guess at the structure, which DFT may not use (10 atoms): 18 s on 4 vCPUs (AMD EPYC).", "r²SCAN single point, 3 runs (10 atoms): from 5 s (6×6×6 k-mesh) to 6 s (4×4×4 k-mesh) on 4 vCPUs (AMD EPYC), summing to 17 s.", "r²SCAN relaxation (10 atoms, 4×4×4 k-mesh, 5 steps): 6 s on 4 vCPUs (AMD EPYC).", "r²SCAN single point with band energies, 3 runs (10 atoms, 4×4×4 k-mesh): from 7 s (bands at 26 k-points) to 9 s (bands at 32 k-points) on 4 vCPUs (AMD EPYC), summing to 24 s.", "r²SCAN+SOC single point with band energies (10 atoms, 4×4×4 k-mesh, bands at 10 k-points): 17 s on 4 vCPUs (AMD EPYC).", "r²SCAN+SOC single point with band energies (10 atoms, 4×4×4 k-mesh, with a search for the band edges over many further k-points): 6 s on 16 vCPUs (AMD EPYC).", "Together these used 7.1 vCPU-minutes."]}}